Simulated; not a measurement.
{"material": "amorphous SiO₂/largely crystalline HfO₂ with an oxide layer of 50% Al and 50% Ta", "family": "dipole layers between amorphous silica and largely crystalline hafnia", "design": {"dopant": "Ta", "codopant": "Al", "share": 50}, "added_cations_1e14_per_cm2": {"Al": 3.63, "Ta": 3.63}, "method": "Learned potentials made this structure. NEP89 quenched the two films, and PET-MAD relaxed them, and then, with every mass set to 25 u, melted the middle of the stack at 5000 K, held it at 3200 K for 4.5 ps, cooled it to 1400 K in 9 ps and then to 100 K, and relaxed it. r²SCAN at 500 eV (PAW, Γ point, dipole correction) then relaxed it for up to 12 steps, towards 0.12 eV/Å. Atoms tagged 0 stayed where the potentials put them, and those tagged 2 moved as one body. The undoped stacks' and crystalline oxides' values were calculated beforehand in the DFT code, with the same PAW files. A threshold shift is the vacuum step of a blank, which is the same stack with a layer of HfO₂, less this stack's.", "check_against_measurements": "This method missed its check: for six elements, differences between mean shifts were 0.32 V off, where 0.25 was allowed and predicting no change gives 0.44. That supports a large change's direction, and not its size. The other quantities are unchecked. Measured with Al alone, in other stacks: +40 mV for each 10¹⁴/cm² (Suarez-Segovia et al., IEEE Electron Device Letters), and +0.12 V for 0.56 nm of its oxide (Zheng et al., IEEE Transactions on Electron Devices, 2022).", "limits": "There is no silicon channel, gate metal or fixed charge, and the layer was put at the interface by hand. The potentials have no explicit long-range electrostatics. PET-MAD's energies favour large dipoles more than r²SCAN's do, so it probably exaggerates differences between layers. The slab's free faces can set its gap. The melt's height is fixed by an assumed volume for each oxide, which the added thickness mostly repeats.", "note": "This is one small glass. Its step scatters from glass to glass by 0.6 to 1.2 V, depending on the layer, so only the mean of many is a prediction. A state's shares are as the DFT code divides it among the atoms, and another division would give other shares.", "zero_of_the_shifts": "The blank only adds HfO₂ to HfO₂, which should shift nothing, yet its vacuum step lies 0.26 ± 0.05 V from that of the stack with no layer, for an unknown cause. So the zero of these shifts is unsure by about that much, and those from the blank were mostly more negative than the measured ones.", "threshold_shift_of_all_cells_V": {"mean": 0.101, "standard_error": 0.066, "cells": 125, "mean_from_the_stack_with_no_layer": 0.368}, "r2SCAN": {"vacuum_step_hafnia_less_silica_eV": -2.081, "slab_gap_eV": 3.836, "highest_filled_state_shares": {"Si": 0.02, "O": 0.95, "Hf": 0.02, "Ta": 0.0, "Al": 0.0}, "lowest_empty_state_shares": {"Si": 0.0, "O": 0.37, "Hf": 0.09, "Ta": 0.53, "Al": 0.0}, "threshold_shift_V": -0.001, "largest_force_left_eV_per_angstrom": 0.096, "dopants": {"Al": {"effective_coordination_number": 3.92, "oxygen_bond_angstrom": 1.753, "share_of_its_oxygens_on_Si": 0.25, "share_of_its_oxygens_on_Hf": 0.75}, "Ta": {"effective_coordination_number": 5.01, "oxygen_bond_angstrom": 1.943, "share_of_its_oxygens_on_Si": 0.32, "share_of_its_oxygens_on_Hf": 0.58}}, "Si_O_Si_bridges": 42, "oxygens_on_one_Si": 12, "O_O_bonds": 0}, "structure_from_the_learned_potentials": {"cell_angstrom": [10.5, 10.5, 29.0], "elements": "Si Si Si O O Si O Si O O O O O Si O Si O Si O O O Si O O Si O O O O O Si Si Si O Si Si O Si O O O O Si O Si O O O O O Si Si O O O Si Si O O O Si O O Si O O O O O O O O Hf O O O Hf O O O O O O O O O O O Hf Hf O O O O Hf O Hf Hf Hf Hf Hf O O O O Hf O Hf O Hf Hf O O O O Hf O O Hf O Hf Hf Hf O O Hf Hf O Hf Hf O O O O Hf O O O O O O O O O O O O O Ta O Ta O Al O O Ta O O O O O O O Al Ta Al O Al", "tags": "100000100111101010100010000011111100110000011010001111111110111101101000122212212212222111111221112121211212122211211122211221112212212111221221111111111111111111111111", "positions_angstrom": [[7.068, 6.314, 11.363], [4.351, 6.326, 8.78], [2.448, 8.462, 7.931], [2.838, 4.144, 6.091], [7.627, 9.33, 5.233], [5.653, 1.527, 7.681], [5.164, 0.732, 8.962], [7.677, 0.293, 5.928], [6.146, 0.677, 6.361], [3.501, 7.772, 13.59], [10.197, 7.574, 12.925], [3.796, 6.265, 10.298], [5.947, 5.158, 11.169], [7.079, 5.138, 6.034], [7.496, 9.895, 11.085], [1.261, 4.443, 6.341], [1.455, 3.741, 10.387], [0.442, 7.311, 6.282], [3.891, 10.332, 10.984], [1.574, 8.473, 6.548], [0.241, 3.421, 5.54], [9.214, 2.897, 5.856], [1.513, 6.07, 14.075], [8.537, 1.519, 5.197], [8.112, 7.9, 5.864], [5.745, 7.101, 8.622], [7.882, 7.853, 7.484], [10.353, 6.924, 7.733], [9.478, 4.025, 10.276], [6.729, 8.379, 17.963], [0.08, 7.569, 9.239], [9.008, 10.04, 10.571], [10.473, 6.092, 13.593], [0.339, 6.156, 10.017], [7.291, 6.694, 8.474], [4.309, 4.074, 6.77], [8.166, 9.133, 13.87], [9.783, 9.1, 13.338], [3.362, 9.729, 8.279], [4.557, 2.524, 7.082], [8.149, 4.062, 5.472], [8.451, 0.153, 7.346], [8.473, 1.536, 8.214], [8.257, 5.644, 12.184], [3.701, 0.297, 9.441], [7.405, 5.312, 7.625], [1.463, 8.401, 9.208], [3.285, 7.091, 7.846], [7.002, 2.208, 8.284], [9.685, 7.836, 5.429], [6.757, 3.027, 13.489], [9.069, 4.282, 11.861], [9.528, 8.683, 9.774], [3.705, 5.278, 12.759], [8.073, 3.13, 12.505], [3.068, 6.27, 13.888], [2.663, 2.74, 10.612], [9.091, 0.913, 9.64], [10.398, 4.692, 12.716], [4.376, 4.826, 8.204], [4.337, 5.084, 11.281], [7.852, 6.599, 9.949], [4.005, 3.638, 10.656], [0.389, 4.59, 9.541], [0.984, 4.418, 7.961], [2.707, 1.589, 9.455], [5.493, 2.235, 12.778], [9.368, 2.627, 7.454], [7.2, 5.739, 16.458], [7.318, 6.586, 5.299], [1.026, 5.926, 5.703], [5.529, 4.662, 5.844], [1.249, 9.981, 19.75], [3.835, 6.368, 21.98], [6.322, 1.122, 23.74], [3.835, 9.868, 21.982], [6.292, 2.809, 19.498], [6.364, 6.369, 21.783], [1.117, 6.364, 21.804], [5.803, 1.873, 17.659], [6.321, 4.62, 23.737], [3.522, 1.114, 23.8], [0.607, 2.52, 18.327], [8.762, 8.116, 23.803], [1.076, 4.615, 23.76], [6.322, 8.125, 23.733], [9.091, 2.861, 21.988], [8.086, 0.382, 16.662], [6.386, 9.677, 19.613], [7.332, 8.955, 16.001], [5.031, 8.03, 20.142], [2.479, 5.119, 19.165], [6.263, 4.569, 13.94], [6.364, 9.875, 21.779], [2.374, 6.366, 23.383], [3.604, 3.148, 18.576], [1.047, 6.43, 19.679], [9.181, 5.754, 16.78], [10.209, 1.113, 22.283], [9.347, 1.208, 18.214], [7.615, 9.866, 23.368], [2.313, 8.16, 19.364], [1.118, 9.866, 21.802], [5.391, 1.094, 20.101], [5.643, 4.655, 19.99], [2.373, 2.864, 23.383], [5.842, 7.657, 15.204], [10.206, 4.613, 22.286], [0.372, 9.967, 17.825], [7.614, 6.366, 23.37], [2.373, 9.866, 23.384], [9.091, 9.864, 21.986], [0.228, 4.598, 20.216], [10.351, 0.901, 20.131], [6.366, 2.864, 21.78], [1.7, 3.171, 19.756], [2.695, 1.985, 12.044], [8.935, 8.054, 16.68], [7.614, 2.863, 23.369], [3.522, 8.116, 23.799], [4.953, 4.618, 22.264], [4.23, 9.139, 14.813], [6.405, 6.511, 19.558], [1.119, 2.86, 21.801], [3.837, 2.867, 21.984], [8.898, 8.132, 18.72], [3.918, 1.118, 18.135], [1.998, 4.168, 16.532], [4.952, 8.119, 22.262], [4.954, 1.118, 22.263], [2.637, 9.0, 16.089], [1.078, 8.117, 23.76], [8.76, 4.613, 23.801], [4.4, 6.548, 18.005], [10.207, 8.116, 22.285], [8.173, 6.163, 18.761], [8.289, 10.178, 19.105], [10.399, 8.231, 20.165], [1.078, 1.117, 23.76], [8.764, 1.112, 23.802], [7.548, 8.073, 20.292], [9.092, 6.365, 21.991], [3.521, 4.617, 23.798], [5.694, 10.292, 15.839], [9.893, 10.03, 11.99], [9.588, 3.878, 16.744], [3.751, 5.862, 15.364], [2.53, 1.039, 19.681], [4.158, 0.859, 12.594], [9.554, 6.001, 14.887], [1.215, 10.299, 16.086], [0.058, 6.661, 18.034], [6.629, 1.278, 16.189], [2.644, 0.999, 16.694], [6.445, 7.539, 12.128], [3.498, 4.809, 17.433], [0.228, 9.636, 14.568], [4.508, 9.724, 18.406], [5.123, 4.271, 16.658], [7.016, 2.294, 14.878], [0.209, 1.472, 16.045], [8.121, 2.529, 19.039], [3.215, 0.273, 14.076], [3.92, 8.099, 18.717], [5.766, 5.647, 15.375], [6.873, 9.157, 12.51], [5.436, 9.921, 13.17], [0.604, 3.081, 16.629]]}, "structure_after_r2SCAN": {"cell_angstrom": [10.5, 10.5, 29.0], "elements": "Si Si Si O O Si O Si O O O O O Si O Si O Si O O O Si O O Si O O O O O Si Si Si O Si Si O Si O O O O Si O Si O O O O O Si Si O O O Si Si O O O Si O O Si O O O O O O O O Hf O O O Hf O O O O O O O O O O O Hf Hf O O O O Hf O Hf Hf Hf Hf Hf O O O O Hf O Hf O Hf Hf O O O O Hf O O Hf O Hf Hf Hf O O Hf Hf O Hf Hf O O O O Hf O O O O O O O O O O O O O Ta O Ta O Al O O Ta O O O O O O O Al Ta Al O Al", "tags": "100000100111101010100010000011111100110000011010001111111110111101101000122212212212222111111221112121211212122211211122211221112212212111221221111111111111111111111111", "positions_angstrom": [[7.24, 6.196, 11.312], [4.351, 6.326, 8.78], [2.448, 8.462, 7.931], [2.838, 4.144, 6.091], [7.627, 9.33, 5.233], [5.653, 1.527, 7.681], [5.183, 0.721, 8.967], [7.677, 0.293, 5.928], [6.146, 0.677, 6.361], [3.865, 7.519, 13.472], [10.547, 7.437, 12.614], [3.868, 6.173, 10.319], [6.098, 5.084, 11.048], [7.079, 5.138, 6.034], [7.669, 9.896, 11.082], [1.261, 4.443, 6.341], [1.641, 3.756, 10.387], [0.442, 7.311, 6.282], [3.967, 10.221, 10.971], [1.574, 8.473, 6.548], [0.241, 3.421, 5.54], [9.214, 2.897, 5.856], [1.781, 5.926, 13.97], [8.537, 1.519, 5.197], [8.112, 7.9, 5.864], [5.745, 7.101, 8.622], [7.882, 7.853, 7.484], [10.353, 6.924, 7.733], [9.629, 3.911, 10.173], [7.256, 7.999, 17.728], [0.12, 7.524, 9.237], [9.154, 10.035, 10.505], [10.768, 5.986, 13.37], [0.416, 6.117, 10.009], [7.291, 6.694, 8.474], [4.309, 4.074, 6.77], [8.533, 8.939, 13.706], [10.138, 8.941, 13.124], [3.362, 9.729, 8.279], [4.557, 2.524, 7.082], [8.149, 4.062, 5.472], [8.451, 0.153, 7.346], [8.473, 1.536, 8.214], [8.422, 5.474, 12.093], [3.736, 0.255, 9.446], [7.405, 5.312, 7.625], [1.497, 8.371, 9.225], [3.285, 7.091, 7.846], [7.002, 2.208, 8.284], [9.685, 7.836, 5.429], [7.01, 2.766, 13.313], [9.254, 4.135, 11.756], [9.568, 8.658, 9.708], [3.926, 5.013, 12.702], [8.297, 2.922, 12.312], [3.36, 6.046, 13.82], [2.79, 2.688, 10.643], [9.172, 0.919, 9.602], [10.616, 4.559, 12.559], [4.376, 4.826, 8.204], [4.501, 4.95, 11.194], [7.958, 6.574, 9.9], [4.184, 3.498, 10.573], [0.52, 4.554, 9.534], [0.984, 4.418, 7.961], [2.713, 1.51, 9.521], [5.687, 2.003, 12.686], [9.368, 2.627, 7.454], [7.666, 5.432, 16.204], [7.318, 6.586, 5.299], [1.026, 5.926, 5.703], [5.529, 4.662, 5.844], [1.886, 9.588, 19.44], [4.487, 5.958, 21.709], [6.974, 0.712, 23.468], [4.487, 9.458, 21.711], [6.998, 2.414, 19.274], [7.017, 5.959, 21.512], [1.77, 5.954, 21.533], [6.399, 1.593, 17.446], [6.974, 4.21, 23.466], [4.175, 0.704, 23.529], [1.106, 2.226, 18.025], [9.414, 7.706, 23.532], [1.729, 4.205, 23.489], [6.974, 7.715, 23.462], [9.744, 2.451, 21.717], [8.612, 0.064, 16.405], [6.971, 9.29, 19.363], [7.843, 8.641, 15.827], [5.615, 7.637, 19.883], [3.047, 4.761, 18.898], [6.539, 4.309, 13.752], [7.016, 9.465, 21.508], [3.026, 5.956, 23.112], [4.104, 2.774, 18.296], [1.607, 6.042, 19.398], [9.674, 5.481, 16.478], [10.862, 0.703, 22.012], [9.986, 0.767, 17.917], [8.267, 9.456, 23.096], [2.906, 7.743, 19.089], [1.771, 9.456, 21.531], [6.037, 0.705, 19.839], [6.272, 4.239, 19.71], [3.026, 2.454, 23.112], [6.258, 7.406, 15.046], [10.859, 4.203, 22.014], [1.04, 9.686, 17.537], [8.267, 5.956, 23.099], [3.026, 9.456, 23.113], [9.744, 9.454, 21.715], [0.819, 4.205, 19.955], [10.989, 0.509, 19.854], [7.019, 2.454, 21.509], [2.256, 2.756, 19.459], [2.892, 1.919, 12.088], [9.484, 7.806, 16.489], [8.267, 2.453, 23.098], [4.174, 7.706, 23.528], [5.605, 4.208, 21.993], [4.693, 8.813, 14.698], [6.964, 6.12, 19.257], [1.771, 2.45, 21.53], [4.49, 2.457, 21.713], [9.482, 7.751, 18.506], [4.536, 0.772, 17.88], [2.556, 3.765, 16.219], [5.604, 7.709, 21.99], [5.607, 0.708, 21.992], [3.165, 8.638, 16.006], [1.73, 7.707, 23.489], [9.413, 4.203, 23.53], [5.047, 6.16, 17.764], [10.86, 7.706, 22.014], [8.732, 5.788, 18.459], [8.876, 9.777, 18.834], [11.01, 7.843, 19.9], [1.731, 0.707, 23.489], [9.417, 0.702, 23.531], [8.121, 7.67, 20.032], [9.744, 5.955, 21.72], [4.173, 4.207, 23.527], [6.182, 10.007, 15.683], [10.147, 9.976, 11.854], [10.19, 3.666, 16.226], [4.115, 5.644, 15.263], [3.129, 0.67, 19.405], [4.283, 0.681, 12.577], [9.765, 5.998, 14.598], [1.866, 10.048, 15.697], [0.608, 6.271, 17.756], [7.163, 0.973, 15.968], [3.254, 0.729, 16.456], [6.682, 7.425, 12.121], [3.989, 4.438, 17.177], [0.671, 9.351, 14.326], [5.065, 9.36, 18.189], [5.598, 3.912, 16.372], [7.411, 2.006, 14.647], [0.735, 1.135, 15.798], [8.796, 2.144, 18.73], [3.338, -0.076, 14.035], [4.515, 7.713, 18.446], [6.167, 5.385, 15.216], [7.135, 9.043, 12.454], [5.651, 9.779, 13.08], [1.129, 2.762, 16.322]]}, "run_times": ["melt and quench of 2 cells with the learned potential PET-MAD, 64 runs (168 atoms): 2,241 to 5,120 s each on 4 vCPUs (AMD EPYC, Intel Xeon).", "r²SCAN relaxation, 128 runs (168 atoms): 85 to 1,260 s each on 16 vCPUs (AMD EPYC, Intel Xeon).", "HSE06 single point, 3 runs (168 atoms): 426 to 1,190 s each on 16 vCPUs (AMD EPYC, Intel Xeon)."]}